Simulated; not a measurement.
{"formula": "Sc2ZrSnB", "space_group": "P4/mmm", "property": "relaxed structure and formation energy", "method": {"name": "r²SCAN", "program": "dft", "known_error": "On alloys and other crystals with few anions or none in our tests, it missed measured formation enthalpies by 0.05 eV per atom and volumes by 1.5% on average. Its competing phases and elements may have used any of our builds. Put on one zero, their energies agreed within 0.13 meV per atom in nine of ten, but about one magnetic run in fifty ended in another state."}, "notes": ["A learned potential took the relaxation's first steps, and DFT finished it. No distortion of lower symmetry was looked for, except any that an order of spins or orbitals brings, so the crystal may be unstable against one.", "The values with spin–orbit coupling rest on a further run, with no atom moved. All the others leave it out.", "The hull is built from a list of measured and predicted phases of these elements, in the same method. Most of those were relaxed by a learned potential and then loosely by DFT, which in a few left the potential's cell as it was.", "In our tests the cohesive energies of 22 transition metals missed by 0.4 eV per atom on average, and a compound carries its elements' errors in proportion.", "The states at the Fermi level are averaged over about 0.1 eV.", "Our list of phases has no other structure of this formula, so none was compared.", "r²SCAN puts grey tin, the reference for Sn, about 0.1 eV per atom too far below white tin, the metal (against the real difference in Mehl et al., arXiv:2010.07168). So a metal's formation energy can be about 0.1 eV too high for each Sn atom, as our fit to measured intermetallics also finds, with a wide scatter. That changes its energy above the hull only where elemental Sn is a competing phase."], "values": {"formation_energy_eV_per_atom": -0.648, "energy_above_hull_meV_per_atom": 76, "cohesive_energy_eV_per_atom": 5.29, "band_gap_eV": 0.0, "states_at_fermi_level_per_eV_per_atom": 0.42, "unenhanced_sommerfeld_coefficient_mJ_per_K2_per_mol_of_atoms": 0.98, "density_g_per_cm3": 5.18, "volume_Å3_per_atom": 19.93, "magnetic_order": "none", "formation_energy_with_spin_orbit_eV_per_atom": -0.648, "band_gap_with_spin_orbit_eV": 0.0, "states_at_fermi_level_with_spin_orbit_per_eV_per_atom": 0.42, "dimensions_of_bonding": 3, "is_polar": false, "nearest_neighbours_Å": {"Sc–B": 2.31, "Zr–B": 2.33, "Zr–Sn": 3.27}, "neighbours": {"Sc": "2 B at 2.31 Å (180° apart), 4 Sc at 3.27 Å, 4 Zr at 3.28 Å and 4 Sn at 3.28 Å", "Zr": "2 B at 2.33 Å (180° apart), 4 Sn at 3.27 Å and 8 Sc at 3.28 Å", "Sn": "4 Zr at 3.27 Å and 8 Sc at 3.28 Å [cuboctahedron]", "B": "4 Sc at 2.31 Å and 2 Zr at 2.33 Å [BSc₄Zr₂ octahedron]"}, "lowest_mixture_of_other_formulas": [{"formula": "Sc5Sn3", "space_group": "P6_3/mcm", "share_of_atoms": 0.425, "formation_energy_eV_per_atom": -0.753, "structure_is_from": "the Materials Project"}, {"formula": "ZrB2", "space_group": "P6/mmm", "share_of_atoms": 0.3, "formation_energy_eV_per_atom": -1.063, "structure_is_from": "the Materials Project"}, {"formula": "Sc3Sn", "space_group": "P6_3/mmc", "share_of_atoms": 0.163, "formation_energy_eV_per_atom": -0.509, "structure_is_from": "the Materials Project"}, {"formula": "ScZr8", "space_group": "P6/mmm", "share_of_atoms": 0.113, "formation_energy_eV_per_atom": -0.02, "structure_is_by_analogy": true}], "energy_above_that_mixture_meV_per_atom": 76}, "structure": {"cell": {"a": 4.621, "c": 4.665}, "sites": [["Sc", "2e", 0, 0.5, 0.5], ["Zr", "1a", 0, 0, 0], ["Sn", "1c", 0.5, 0.5, 0], ["B", "1b", 0, 0, 0.5]], "relaxed_in": "r²SCAN", "before_relaxation": {"source": "a calculated one from the Alexandria database", "space_group": "P4/mmm", "cell": {"a": 4.629, "c": 4.682}, "sites": [["Sc", "2e", 0, 0.5, 0.5], ["Zr", "1a", 0, 0, 0], ["Sn", "1c", 0.5, 0.5, 0], ["B", "1b", 0, 0, 0.5]]}}, "notes_on_the_results": {"notes": ["The formation energy is relative to hcp Sc (ferromagnetic in r²SCAN, unlike the real metal; the moments lower that metal by about 40 meV per Sc atom), ω-Zr (lower in r²SCAN than its usual form), grey Sn and α-rhombohedral B.", "No lower state came from starting with parallel or opposed spins."]}, "run_times": {"relaxation_and_ground_state": ["The learned potential PET-MAD, first guess at the structure, which DFT may not use (5 atoms): 10 s on 4 vCPUs (AMD EPYC).", "r²SCAN single point, 14 runs: from 5 s (5 atoms, 320 k-points, light settings) to 39 s (10 atoms, 160 k-points, spin-polarised, light settings) on 4 vCPUs, summing to 2.9 min.", "r²SCAN relaxation (5 atoms, 360 k-points, 4 steps): 16 s on 4 vCPUs (Intel Xeon).", "r²SCAN single point with band energies (5 atoms, 432 k-points, bands at 209 k-points): 24 s on 4 vCPUs (Intel Xeon).", "r²SCAN single point with density of states (5 atoms, 250 k-points, 2,000-point k-mesh for the density of states): 8 s on 4 vCPUs (AMD EPYC).", "r²SCAN+SOC single point with density of states (5 atoms, 250 k-points, 2,000-point k-mesh for the density of states): 10 s on 16 vCPUs (AMD EPYC).", "Together these used 18 vCPU-minutes."]}}